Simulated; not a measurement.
{"reaction": "S(NEt2)2 → S(NEt2) + NEt2", "what": "Loss of NEt2 from bis(diethylamido)sulfur as a radical, in the gas", "ligands": {"NEt2": "diethylamido"}, "about": "Each species is calculated as one uncharged molecule in vacuum, in its lowest form found, whatever its form in a real solid, liquid or vapour. Molecules are chosen to fill series, and some have never been made.", "series": ["Loss of NEt2 from M(NEt2)2 as a radical, in the gas", "Loss of X from SX2 as a radical, in the gas"], "method": {"program": "The DFT code, in Gaussian basis sets, with all electrons and scalar relativity (X2C).", "structures": "Shapes, conformers and spins were searched with the learned potential OrbMol-v2. The lowest few of each spin were then relaxed in PBE0-D3(BJ), which also gave the harmonic vibrations. That used x2c-TZVPPall on C and H, and the energies' basis on other atoms.", "energies": "Single points on those structures, each with a search for lower electronic states, in x2c-TZVPPall (quadruple zeta from K on) with added diffuse functions, and with no counterpoise correction. Open shells are unrestricted, and so is a singlet where that lowers it. Each species has the spin that is lowest in ωB97M-V, which is the main method. ωB97M(2) is a double hybrid.", "CCSD(T)": "On restricted Hartree–Fock orbitals, in x2c-TZVPPall, plus MP2's change on going to x2c-QZVPPall with added diffuse functions. Hf to Hg instead have cc-pwCVTZ-PP and cc-pwCVQZ-PP, with core potentials. The valence is correlated, with any shells just under it, and the rest is frozen. It isn't extrapolated to a complete basis.", "thermal_terms": "An ideal gas at 1 bar, of rigid rotors with PBE0-D3(BJ)'s unscaled harmonic vibrations. The entropy of modes under about 100 cm⁻¹ is damped by Grimme's formula. Only one conformer counts, so entropies and free energies of floppy molecules are rough. All the methods share these terms, and the spin–orbit shift.", "charges_and_bond_orders": "Intrinsic charges and spin populations come from the DFT code's own form of intrinsic atomic orbitals, and bond orders are Wiberg–Mayer indices in similar orbitals.", "spin_orbit_coupling": "Only degenerate radicals' first-order lowering is counted, from their PBE0 orbitals, or for a free atom from the DFT code's built-in PBE atom."}, "check_against_measurements": "This reaction counts as unchecked, as the check had too few cases like it. On 36 measured main-group bond enthalpies (nearly all to H, halogens or alkyls, and none of them to Ga or In), ωB97M-V is off by a mean of 10 kJ/mol (3.1%), and passes the marks that were set beforehand.", "check_of_the_search": "Of 139 random reactions that were searched again, with 2.5 times the effort and other random starts, 0 of 263 species and 2 of 32 saddles came out over 4 kJ/mol lower. The largest fall in a barrier was 41 kJ/mol (13%). The reaction enthalpies moved by a mean of 0.1 kJ/mol (0.04%). That leaves out 1 whose repeat hadn't ended.", "products_less_reactants": {"enthalpy_at_298_K_kJ_per_mol": {"ωB97M-V": 194.2, "PBE0-D3(BJ)": 182.7, "r²SCAN-D4": 163.8, "ωB97M(2)": 199.4, "CCSD(T)": 196.1}, "agreement": "The 5 values agree on its sign. They span 36 kJ/mol, or 18% of ωB97M-V's.", "its_parts_kJ_per_mol": {"ωB97M-V electronic energy": 206.4, "spin–orbit shift": 0.0, "PBE0-D3(BJ) zero-point energy": -14.4, "heating to 298 K": 2.1}, "PBE0-D3(BJ)_entropy_at_298_K_J_per_mol_K": 200, "ωB97M-V_Gibbs_energy_at_1_bar_kJ_per_mol": {"298 K": 134, "500 K": 93, "700 K": 52}, "D3(BJ)_dispersion's_part_of_PBE0's_value_kJ_per_mol": 23.6}, "the_broken_bond_in_PBE0-D3(BJ)": {"ligand": "NEt2", "distances_Å": {"S–N": 1.683}, "bond_order": 0.96, "relaxed_force_constant_N_per_m": 310, "ligand's_intrinsic_charge_e": -0.19, "ligand's_Bader_charge_e": -0.43, "electronic_energy_to_part_the_unrelaxed_fragments_kJ_per_mol": 210, "their_relaxation_afterwards_kJ_per_mol": {"the rest": -7, "the ligand": -8}}, "ceilings_on_the_rate": {"method": "A rough ceiling, as no path was searched: the equilibrium constant, times the rate at which the two products would rejoin if every collision of hard spheres 5 Å across did so, and at most kT/h. A barrier to rejoining, a change of spin or the need to line up makes the real rate lower, perhaps by powers of ten. It's the forward rate alone, in the high-pressure limit, so a small molecule at a reactor's pressure can be far slower, and a surface far faster. The rates aren't checked against measurements, and an error of 10 kJ/mol changes one 8-fold at 300 °C. The methods share their entropies, whose error can be tenfold too, and isn't in the spread.", "200 °C": {"log10_of_the_rate_per_s": {"ωB97M-V": -1.1, "PBE0-D3(BJ)": 0.1, "r²SCAN-D4": 2.2, "ωB97M(2)": -1.7, "CCSD(T)": -1.3}, "spread_across_methods_in_powers_of_ten": 3.9, "in_ωB97M-V": {"set_by": "the products' parting", "ΔH_kJ_per_mol": 193, "log10_of_the_prefactor_of_exp(−ΔH/RT)_per_s": 20.2}}, "300 °C": {"log10_of_the_rate_per_s": {"ωB97M-V": 2.6, "PBE0-D3(BJ)": 3.6, "r²SCAN-D4": 5.4, "ωB97M(2)": 2.1, "CCSD(T)": 2.4}, "spread_across_methods_in_powers_of_ten": 3.2, "in_ωB97M-V": {"set_by": "the products' parting", "ΔH_kJ_per_mol": 192, "log10_of_the_prefactor_of_exp(−ΔH/RT)_per_s": 20.1}}, "400 °C": {"log10_of_the_rate_per_s": {"ωB97M-V": 5.2, "PBE0-D3(BJ)": 6.1, "r²SCAN-D4": 7.6, "ωB97M(2)": 4.8, "CCSD(T)": 5.1}, "spread_across_methods_in_powers_of_ten": 2.8, "in_ωB97M-V": {"set_by": "the products' parting", "ΔH_kJ_per_mol": 191, "log10_of_the_prefactor_of_exp(−ΔH/RT)_per_s": 20.0}}}, "species": [{"species": "S(NEt2)2", "name": "bis(diethylamido)sulfur", "formula": "C8H20N2S", "spin": "singlet", "starts_relaxed": {"by the learned potential": 48, "by DFT, until clearly higher": 2}, "in_PBE0-D3(BJ)": {"bonds_to_the_centre": [{"ligand": "NEt2", "count": 1, "distances_Å": {"S–N": 1.683}, "bond_order": 0.96, "relaxed_force_constant_N_per_m": 310, "ligand's_intrinsic_charge_e": -0.19}, {"ligand": "NEt2", "count": 1, "distances_Å": {"S–N": 1.672}, "bond_order": 0.95, "relaxed_force_constant_N_per_m": 321, "ligand's_intrinsic_charge_e": -0.21}], "angles_degrees": {"N–S–N": [107]}, "centre's_charge_e": {"intrinsic": 0.4, "Bader": 0.89}, "dipole_moment_D": 1.81, "highest_filled_level_eV": -6.28, "orbital_gap_eV": 6.06, "zero_point_energy_kJ_per_mol": 734.2, "entropy_at_298_K_J_per_mol_K": 506, "strongest_harmonic_infrared_bands_[cm⁻¹,km/mol]": [[1401, 88], [2980, 91], [3047, 82], [3124, 70], [3132, 94]], "atoms_Å": "S 0.000 0.000 0.000; C -0.135 -2.062 2.364; C 1.178 -1.636 1.747; N 1.150 -0.286 1.195; C 2.488 0.236 0.942; C 2.521 1.730 0.711; H -0.936 -2.091 1.625; H -0.432 -1.367 3.150; H -0.034 -3.058 2.799; H 1.954 -1.644 2.517; H 1.497 -2.361 0.981; H 3.089 -0.003 1.824; H 2.957 -0.292 0.097; H 2.086 2.259 1.561; H 3.553 2.062 0.586; H 1.960 2.012 -0.179; C 2.348 -0.958 -2.906; C 1.056 -0.283 -2.483; N 0.427 -0.914 -1.334; C -0.309 -2.141 -1.592; C -1.703 -1.923 -2.157; H 3.081 -0.934 -2.097; H 2.777 -0.450 -3.773; H 2.186 -2.001 -3.182; H 1.249 0.757 -2.218; H 0.360 -0.262 -3.332; H 0.283 -2.753 -2.281; H -0.373 -2.705 -0.660; H -2.199 -2.878 -2.346; H -1.670 -1.372 -3.099; H -2.312 -1.356 -1.451"}}, {"species": "S(NEt2)", "name": "(diethylamido)sulfur", "formula": "C4H10NS", "spin": "doublet", "⟨S²⟩_in_ωB97M-V": 0.754, "starts_relaxed": {"by the learned potential": 32, "by DFT, until clearly higher": 3}, "in_PBE0-D3(BJ)": {"bonds_to_the_centre": [{"ligand": "NEt2", "count": 1, "distances_Å": {"S–N": 1.632}, "bond_order": 1.35, "relaxed_force_constant_N_per_m": 539, "ligand's_intrinsic_charge_e": 0.07}], "centre's_charge_e": {"intrinsic": -0.07, "Bader": 0.3}, "centre's_intrinsic_spin_population": 0.6, "dipole_moment_D": 3.23, "highest_filled_level_eV": -5.68, "orbital_gap_eV": 3.46, "zero_point_energy_kJ_per_mol": 367.3, "entropy_at_298_K_J_per_mol_K": 369, "strongest_harmonic_infrared_bands_[cm⁻¹,km/mol]": [[1400, 22], [3046, 40], [3053, 54], [3134, 54], [3143, 26]], "atoms_Å": "S 0.000 0.000 0.000; C 2.527 -0.290 -2.415; C 2.005 0.863 -1.577; N 1.552 0.427 -0.266; C 2.542 0.389 0.799; C 2.643 1.713 1.533; H 2.861 0.069 -3.390; H 3.370 -0.785 -1.930; H 1.737 -1.027 -2.569; H 2.784 1.619 -1.436; H 1.163 1.344 -2.075; H 3.507 0.119 0.358; H 2.258 -0.407 1.487; H 2.926 2.523 0.858; H 1.683 1.963 1.987; H 3.395 1.654 2.322"}}, {"species": "NEt2", "name": "diethylaminyl radical", "formula": "C4H10N", "smiles": "CC[N]CC", "spin": "doublet", "⟨S²⟩_in_ωB97M-V": 0.754}], "run_times": ["search over shapes, conformers and spins, with the learned potential OrbMol-v2, 3 runs (15 to 31 atoms): 23 to 213 s each on 4 vCPUs (AMD EPYC, Intel Xeon).", "PBE0-D3(BJ) relaxations and vibrations, in the DFT code (31 atoms): 196 s on 16 vCPUs (AMD EPYC).", "single points in four functionals, with PBE0's charges and bond orders, in the DFT code (31 atoms): 121 s on 16 vCPUs (AMD EPYC).", "PBE0-D3(BJ) relaxations and vibrations, in the DFT code (16 atoms): 186 s on 8 vCPUs (AMD EPYC).", "single points in four functionals, with PBE0's charges and bond orders, in the DFT code (16 atoms): 99 s on 8 vCPUs (AMD EPYC).", "PBE0-D3(BJ) relaxations and vibrations, in the DFT code (15 atoms): 48 s on 4 vCPUs (AMD EPYC).", "single points in four functionals, with PBE0's charges and bond orders, in the DFT code (15 atoms): 64 s on 4 vCPUs (AMD EPYC).", "CCSD(T) in a triple-zeta basis, and MP2 in a quadruple-zeta one, in the DFT code (31 atoms): 45 s on one H200.", "CCSD(T) in a triple-zeta basis, and MP2 in a quadruple-zeta one, in the DFT code, 2 runs (15 to 16 atoms): 129 to 525 s each on 16 vCPUs (AMD EPYC).", "PBE0-D3(BJ) single points of the two unrelaxed fragments, in the DFT code (16 atoms): 13 s on 8 vCPUs (AMD EPYC)."]}